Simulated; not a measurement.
{"formula": "Sr2Ga2SiO7", "space_group": "P2_1", "property": "lattice thermal conductivity", "of": {"temperature_K": 600}, "method": {"name": "the phonons' Boltzmann equation with three-phonon, four-phonon and isotope scattering, and wave-like tunnelling between branches, on forces from r²SCAN", "program": "The DFT code, phono3py 4.13 and FourPhonon 1.3, with our own scripts for the force constants", "known_error": "In our test of r²SCAN near 300 K on 7 crystals with such strongly damped phonons, it was typically a factor of 1.4 from the measured value, and mostly too low."}, "notes": ["The crystal is taken as perfectly ordered, and any mixing of its elements on one kind of site, as in a solid solution, would usually lower the conductivity, and greatly if their masses differ widely.", "The conductivity is a mean over directions, for the perfect lattice as it is at 0 K, whether or not that survives to this temperature.", "The force constants were fitted to the forces in 142 randomly displaced supercells, with Born charges found by perturbation theory with r²SCAN.", "The strongest bonds set the cubic forces' share, which says little of a loosely held atom.", "The carriers' medians are weighted by the heat that each mode carries, and that of the free path needn't be the product of the other two. These medians follow whichever modes still carry the heat, so more scattering can raise them.", "Branches are counted from the lowest at each wavevector.", "The phonons' mesh has 225 wavevectors, and a listed mode's share of the heat is that of all its equivalent wavevectors together. The modes nearest Γ also stand for the longer waves that the mesh misses, so their shares, and those of the lowest frequencies, depend on the mesh. The four-phonon rates are sampled at random, so the lifetime and share of a mode that is scattered mostly that way can be far off.", "Tunnelling between branches is in the conductivity, and is left out of the shares of the heat and of the medians.", "An element's sites are numbered in the order in which the structure lists them.", "Wavevectors q are in the reciprocal axes of the conventional cell.", "The remaining notes are on the crystal's structure and ground state.", "The gap in r²SCAN is typically 20 to 30% too narrow, by our tests."], "caution": "Some of these results are doubtful; see the notes after them.", "structure": {"cell": {"a": 5.315, "b": 7.971, "c": 7.98, "beta": 90.33}, "sites": [["Sr", "2a", -0.0002, 0, 0.4043], ["Sr", "2a", 0.0168, 0.3218, 0.0779], ["Ga", "2a", 0.4714, 0.5239, 0.893], ["Ga", "2a", 0.4982, 0.6654, 0.2556], ["Si", "2a", 0.4515, 0.8078, 0.6088], ["O", "2a", 0.194, 0.0238, 0.1134], ["O", "2a", 0.2477, 0.3069, 0.3954], ["O", "2a", 0.2985, 0.3342, 0.8189], ["O", "2a", 0.3015, 0.5823, 0.087], ["O", "2a", 0.3097, 0.7487, 0.433], ["O", "2a", 0.3195, 0.9904, 0.6499], ["O", "2a", 0.3288, 0.6826, 0.7486]], "relaxed_in": "r²SCAN", "starting_structure": "a guess, made by putting other elements into another crystal's structure, and relaxing or resizing it with learned potentials"}, "values": {"conductivity_W_per_m_K": 1.5, "conductivity_by_axis_W_per_m_K": {"a": 1.3, "b": 1.6, "c": 1.5}, "isotopically_pure_conductivity_W_per_m_K": 1.5, "conductivity_in_100_nm_grains_W_per_m_K": 1.3, "conductivity_by_axis_within_one_100_nm_grain_W_per_m_K": {"a": 1.1, "b": 1.4, "c": 1.3}, "frequency_below_which_heat_is_carried_in_100_nm_grains_cm-1": {"50%": 51, "90%": 217}, "percent_of_heat_by_the_lowest_three_branches_in_100_nm_grains": 69, "lattice_thermal_diffusivity_mm2_per_s": 0.56, "isochoric_heat_capacity_MJ_per_m3_K": 2.67, "heat_carriers": {"median_free_path_nm": 19, "median_speed_km_per_s": 3.0, "median_lifetime_ps": 5.5, "percent_of_heat_capacity_that_carries_half_the_heat": 0.27}, "frequency_below_which_heat_is_carried_cm-1": {"50%": 44, "90%": 180}, "percent_of_heat_by_frequency_cm-1": {"0 to 50": 51, "50 to 100": 30, "100 to 150": 7, "150 to 200": 4, "200 to 250": 2, "250 to 300": 1, "300 to 350": 1, "over 350": 5}, "percent_of_heat_by_branch": {"1": 20, "2": 40, "3": 15, "4": 3, "5": 1, "6": 1, "7 to 72": 20}, "modes_that_carry_the_most_heat": [{"branch": 2, "at": "q = (0, 1/5, 0)", "equivalent_wavevectors": 2, "frequency_cm-1": 30, "speed_km_per_s": 3.5, "lifetime_ps": 25, "percent_of_heat": 7.1}, {"branch": 2, "at": "q = (0, 0, 1/5)", "equivalent_wavevectors": 2, "frequency_cm-1": 30, "speed_km_per_s": 3.5, "lifetime_ps": 23, "percent_of_heat": 6.6}, {"branch": 3, "at": "q = (1/9, 0, 0)", "equivalent_wavevectors": 2, "frequency_cm-1": 40, "speed_km_per_s": 5.7, "lifetime_ps": 9.1, "percent_of_heat": 5.2}, {"branch": 2, "at": "q = (1/9, 1/5, 0)", "equivalent_wavevectors": 4, "frequency_cm-1": 37, "speed_km_per_s": 3.3, "lifetime_ps": 11, "percent_of_heat": 4.5}, {"branch": 1, "at": "q = (1/9, 1/5, 0)", "equivalent_wavevectors": 4, "frequency_cm-1": 36, "speed_km_per_s": 3.1, "lifetime_ps": 12, "percent_of_heat": 4.3}, {"branch": 3, "at": "q = (0, 1/5, 0)", "equivalent_wavevectors": 2, "frequency_cm-1": 51, "speed_km_per_s": 5.5, "lifetime_ps": 6.0, "percent_of_heat": 4.3}, {"branch": 3, "at": "q = (0, 0, 1/5)", "equivalent_wavevectors": 2, "frequency_cm-1": 50, "speed_km_per_s": 5.3, "lifetime_ps": 4.8, "percent_of_heat": 3.2}, {"branch": 2, "at": "q = (0, 1/5, 1/5)", "equivalent_wavevectors": 4, "frequency_cm-1": 38, "speed_km_per_s": 3.0, "lifetime_ps": 8.2, "percent_of_heat": 2.9}], "heat_capacity_weighted_anharmonic_linewidth_percent_of_frequency": 5.6, "cubic_forces_at_classical_thermal_displacements_percent_of_harmonic": 22, "four_phonon_percent_of_heat_carrying_phonons_scattering": 21, "tunnelling_percent_of_conductivity": 37}, "ground_state": {"method": "r²SCAN", "program": "dft", "energy_above_hull_meV_per_atom": 0, "magnetic_order": "none"}, "notes_on_the_results": {"notes": ["The conductivity would be 19% higher without four-phonon scattering, and unchanged in the relaxation-time approximation.", "Our own correction for the longest sound waves, which phono3py's mesh samples poorly, gives 14% of the conductivity.", "The grains' walls are taken to scatter every phonon. The conductivity in grains includes 0.56 W/(m K) of tunnelling, which was calculated again with the walls' scattering added to the modes' widths. The values by axis within one grain include tunnelling.", "Tunnelling isn't calculated again for the mean values without four-phonon scattering and with one isotope of each element, but is held at 0.55 W/(m K).", "By the fitted force constants, the lowest optical mode at Γ is 72 cm⁻¹, with 89% of its kinetic energy on Sr (55% on Sr2 and 34% on Sr1); and the lowest mode of the waves that double the cell, at q = (0, 0, 1/2), is 51 cm⁻¹, with 40% of its kinetic energy on Sr (31% on Sr1), 35% on O (14% on O6) and 17% on Ga (14% on Ga2). A mode can be low because its atoms are heavy, so these shares needn't show which atom is held most loosely.", "At 600 K its phonons are strongly damped. Heat then also shifts their frequencies, which is left out, and can change the value by a third or more.", "A separate calculation of its harmonic spectrum, by frozen waves, found no imaginary mode at its own wavevectors."]}, "run_times": {"this_property": ["Drawing of randomly displaced supercells: 5 s on 4 vCPUs (Intel Xeon).", "r²SCAN single point, 146 runs: from 6 s (72 atoms, 4 k-points) to 29 s (120 atoms, 2×2×2 k-mesh) on 16 vCPUs, summing to 30 min.", "r²SCAN DFPT permittivity and Born charges with their ground state (24 atoms, 24 k-points, further k-points of its own for the field's response): 27 s on 16 vCPUs (AMD EPYC).", "phono3py and FourPhonon, phonon Boltzmann transport with three-phonon scattering and randomly sampled four-phonon processes, after a fit of force constants to given forces (24 atoms, 225 three-phonon q-points): 20 min on 16 vCPUs (AMD EPYC).", "Together these used 13 vCPU-hours."]}}